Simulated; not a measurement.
{"material": "amorphous Ge₄₇Te₁₉S₁₈Se₁₆", "family": "selector and phase-change alloys", "design": {"base": "Ge", "second": "Te", "second_percent": 19, "third": "Se", "third_percent": 16, "fourth": "S", "fourth_percent": 18}, "nominal_atomic_percent": {"Ge": 47.0, "S": 18.0, "Se": 16.0, "Te": 19.0}, "method": "A learned potential (a NEP) cooled 6 melts of about 100 atoms (starting temperature 1200 K) at 0.7 K/ps, under 0.3 GPa, and another, PET-MAD, annealed them. r²SCAN+rVV10 then relaxed each glass's atoms and volume at 0 K. The melts were cooled under a load, which was chosen to bring six trial glasses near their measured densities. So fast a quench leaves more disorder than a real glass has, and the composition may really crystallise or unmix. VASP then calculated the cells in r²SCAN+rVV10 at one k-point, without spin. A cell counts as relaxed if no force is over 0.15 eV/Å. A learned potential proposes how the ions follow a strain or a field, and directions in which it slides are pinned. That can leave one cell's modulus a fifth too high. The moduli are Voigt's averages, an upper bound. Neighbours are counted within 0.4 Å of the sum of their covalent radii but not across four-membered rings, and their means are over the atoms. The mean bond length averages each kind of bond's median. The formation energy is from the elements' crystals and molecules, whose runs had their own cutoff and k-meshes, with no correction. The electrons' responses are plain r²SCAN's. The spectrum is of independent electrons on a finer mesh, with the empty bands raised by HSE06's shift. Tauc's line is fitted where α is 100,000 to 400,000 per cm. The index is at 1550 nm, from that spectrum alone. The index leaves out the defects' absorption, below the Tauc gap or under 0.25 eV in r²SCAN. A nearly gapless cell's index can be a fifth from the others'.", "check_against_measurements": {"summary": "Against measurements on chalcogenide films and glasses, this method's mean error, and its root-mean-square error in a change, were: density 3% low and 4% (32 cases, and 1 with no value); Young's modulus 14% low and 20% (32 cases); index 7% high and 11% (18 cases); dielectric constant κ 4% high and 24% (8 cases, and 2 with no value); Tauc gap 22% low and 29% (27 cases). Over amorphous materials of all sorts, they were 1% high and 2% for 50 bond lengths, and 1% high and 13% for 53 coordination numbers. Between like materials the Tauc gap did no better than predicting no change. There were too few cases to judge dielectric constant κ. No formation energy or thermal conductivity was compared.", "properties": {"density": {"bar": "met", "least_change_taken_as_resolved": "10%"}, "Young's modulus": {"bar": "missed, with an error in a change of 20%, against a bar of 13% and 44% for predicting no change", "least_change_taken_as_resolved": "22%"}, "refractive index": {"bar": "missed, with an error in a change of 11%, against a bar of 3.5% and 22% for predicting no change", "least_change_taken_as_resolved": "13%"}, "mean bond length": {"bar": "missed, with an error in a change of 2.7% among films, against a bar of 2% and 22% for predicting no change", "least_change_taken_as_resolved": "4%"}, "mean coordination number": {"bar": "missed, with an error in a change of 13% (15% among films), against a bar of 10% and 69% for predicting no change", "least_change_taken_as_resolved": "17%"}}, "failed": {"Tauc gap, between like materials": "an error in a change of 29%, against a bar of 9% and 24% for predicting no change"}}, "remarks": ["Tauc's line is fitted to the cells' mean r²SCAN spectrum of independent electrons, raised by that much, where α is 100,000 to 400,000 cm⁻¹."], "caution": "Some of these results are doubtful; see the notes after them.", "density_g_per_cm3": {"mean": 4.6, "standard_error": 0.02, "cells": 6}, "youngs_modulus_gpa": {"mean": 27.84, "standard_error": 1.036, "cells": 6}, "refractive_index": {"mean": 3.755, "standard_error": 0.05, "cells": 4}, "static_dielectric_constant": {"mean": 21.445, "standard_error": 1.766, "cells": 4}, "tauc_gap_ev": {"mean": 0.705, "standard_error": 0.059, "cells": 4}, "mean_coordination": {"mean": 2.947, "standard_error": 0.007, "cells": 6}, "mean_bond_length_angstrom": {"mean": 2.502, "standard_error": 0.005, "cells": 6}, "formation_energy_ev_per_atom": {"mean": -0.083, "standard_error": 0.002, "cells": 6}, "reuss_lower_bound_on_youngs_modulus_gpa": 24.892, "neighbours": {"Ge": {"Ge": {"number": 0.965, "median_distance_angstrom": 2.542}, "S": {"number": 0.879, "median_distance_angstrom": 2.31}, "Se": {"number": 0.801, "median_distance_angstrom": 2.453}, "Te": {"number": 0.957, "median_distance_angstrom": 2.695}}, "S": {"Ge": {"number": 2.296, "median_distance_angstrom": 2.31}}, "Se": {"Ge": {"number": 2.354, "median_distance_angstrom": 2.453}}, "Te": {"Ge": {"number": 2.368, "median_distance_angstrom": 2.695}, "Te": {"number": 0.07, "median_distance_angstrom": 2.865}}}, "spectrum": {"note": "Near and below the gap it includes the defect states that so fast a quench leaves.", "photon_energy_ev": [0.2, 0.7, 1.2, 1.7, 2.2, 2.7, 3.2, 3.7], "epsilon_2": [0.0, 2.868, 3.52, 5.971, 7.67, 9.241, 10.702, 11.491]}, "notes_on_the_results": {"remarks": ["Cell 2's response to a field is kept, but is doubtful. Its gap in r²SCAN is under 0.25 eV on the spectrum's finer mesh, and defect levels often inflate such a cell's ε∞, which here is 15.6.", "Cell 4's response to a field is kept, but is doubtful. Its gap in r²SCAN is under 0.25 eV on the spectrum's finer mesh, and defect levels often inflate such a cell's ε∞, which here is 11.6.", "Where a cell's gap on that mesh is over 0.25 eV, ε∞ is 11.7, 11.1.", "HSE06's highest filled and lowest empty levels at Γ, which may be a defect's, lie 1.00, 0.62, 0.67, 0.73 eV apart in the cells. It puts the six levels on each side of the gap 0.35 eV further apart, on average, than r²SCAN does.", "The cells' own indices are 3.693, 3.869, 3.657, 3.841, and those cells' mean density is 4.592 g/cm³.", "These cells' mean spectrum absorbs at the index's wavelength (α is about 30,000 cm⁻¹), so that figure is the real part."]}, "run_times": ["melt and quench on a learned NEP in LAMMPS, and an anneal on PET-MAD-S 1.6, 6 runs (100 atoms): 788 to 903 s each on 4 vCPUs (AMD EPYC, Intel Xeon).", "r²SCAN+rVV10 relaxation in VASP, 6 runs (100 atoms): 446 to 1,576 s each on 16 vCPUs (AMD EPYC, Intel Xeon).", "r²SCAN response to a field in VASP, 4 runs (100 atoms): 1,333 to 2,903 s each on 16 vCPUs (AMD EPYC, Intel Xeon).", "r²SCAN+rVV10 force constants in VASP, 4 runs (100 atoms): 465 to 652 s each on 16 vCPUs (AMD EPYC, Intel Xeon).", "r²SCAN+rVV10 elastic constants in VASP, 6 runs (100 atoms): 697 to 1,370 s each on 16 vCPUs (AMD EPYC, Intel Xeon).", "HSE06 levels in VASP, 4 runs (100 atoms): 116 to 204 s each on 16 vCPUs (AMD EPYC, Intel Xeon).", "r²SCAN optical spectrum in VASP, 4 runs (100 atoms): 331 to 640 s each on 16 vCPUs (AMD EPYC, Intel Xeon)."]}